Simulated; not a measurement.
{"formula": "WRu2", "space_group": "C2/m", "property": "plasma frequency and Fermi velocity", "method": {"name": "r²SCAN", "program": "The DFT code and BoltzTraP2 26.3.1", "known_error": "In our tests on 28 metals, its plasma frequencies missed the measured ones by 13% in the median and were mostly too high, most of all in the magnets Fe and FeSn, at 1.7 and 2.6 times the measured."}, "notes": ["BoltzTraP2 interpolated the bands from 1828 irreducible k-points. The sums over the Fermi surface are at 300 K, without spin–orbit coupling. The plasma frequency is Drude's, unscreened. All electrons are taken to have one mean free path λ, which isn't calculated. Correlations that make electrons heavier are left out."], "structure": {"cell": {"a": 9.983, "b": 2.747, "c": 6.497, "beta": 105.03}, "sites": [["W", "4i", 0.186, 0, 0.1522], ["Ru", "4i", 0.1369, 0, 0.5272], ["Ru", "4i", 0.466, 0, 0.1939]], "relaxed_in": "r²SCAN", "starting_structure": "a calculated one from the Alexandria database"}, "values": {"plasma_frequency_eV": 5.43, "rms_fermi_velocity_1e5_m_per_s": 4.85, "resistivity_times_mean_free_path_1e-16_ohm_m2": 8.64, "lowest_plasma_frequency_eV": 4.47, "highest_plasma_frequency_eV": 6.64, "resistivity_times_mean_free_path_along_best_axis_1e-16_ohm_m2": 6.01, "resistivity_times_mean_free_path_along_worst_axis_1e-16_ohm_m2": 12.6}, "ground_state": {"method": "r²SCAN", "program": "dft", "energy_above_hull_meV_per_atom": 62, "magnetic_order": "none"}, "notes_on_the_results": {"notes": ["The plasma frequency is 6.64 eV along b, 4.92 at 31° from a and 4.47 at 31° from the normal to the ab plane, with a root mean square of 5.43.", "The resistivity times λ is 6.01 × 10⁻¹⁶ Ω m² along b, 9.88 at 33° from a and 12.6 at 33° from the normal to the ab plane, with a harmonic mean of 8.64."]}, "run_times": {"this_property": ["r²SCAN single point with band energies (6 atoms, 480 k-points, bands at 262 k-points): 38 s on 4 vCPUs (AMD EPYC).", "r²SCAN single point with band energies, 5 runs (6 atoms, 480 k-points): from 9 s to 26 s (both of those: bands at 914 k-points) on 16 vCPUs, summing to 71 s.", "BoltzTraP2, band interpolation and Boltzmann transport, 3 runs (6 atoms): from 7 s (7 bands, 262 irreducible k-points) to 18 s (8 bands, 1,828 irreducible k-points) on 4 vCPUs (AMD EPYC), summing to 33 s.", "Together these used 24 vCPU-minutes."]}}